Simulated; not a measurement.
{"series": "on Si(100)-(2×1), with one H on each dimer atom: M(C₅H₅)₂ binds at Si–H and loses Cp as CpH", "what_changes": "the central atom M", "about": "These values are gathered from the members' own records, and the series may have further members that aren't given here. A pair of members is compared in the methods that have both. The methods disagree on it if two put it in opposite orders, each by more than any stated margin, and it's otherwise too close to tell if one is within that margin. Signs are counted likewise. A percentage is null where the mean size is within the margin. Agreement between methods doesn't show that they're right.", "quantities": [{"quantity": "the barrier from the lowest earlier minimum on the surface to the saddle, in eV", "methods_and_checks": [{"for": ["Co", "Fe", "Mn", "Ni"], "about": "Plane-wave PAW DFT on slabs in the DFT code, with no zero-point terms. A learned potential proposed the structures, r²SCAN+rVV10 converged them, and any other method is a single point on those. This sort of step hasn't been checked against measurements. Where 17 of our saddles' energies from the gas were set against experiments, mostly for small molecules on silicon and metals, r²SCAN+rVV10 was off by 0.38 eV on average (70% of their mean size), and too low in 16. On the same structures the error was 0.30 eV (55%) in rev-vdW-DF2, 0.28 eV (51%) in RPBE. RPBE has no dispersion term, so can put a state that dispersion binds, as it does a large adsorbed molecule, far too high. The methods' agreement is therefore also counted without it. A value “on a cluster” is a hybrid's on the slab, corrected to the named method on a cluster that is cut from it, and so isn't independent of that hybrid's."}, {"for": ["Mg", "Ru"], "about": "Plane-wave PAW DFT on slabs in the DFT code, with no zero-point terms. A learned potential proposed the structures, r²SCAN+rVV10 converged them, and any other method is a single point on those. This sort of step hasn't been checked against measurements. Where 17 of our saddles' energies from the gas were set against experiments, mostly for small molecules on silicon and metals, r²SCAN+rVV10 was off by 0.38 eV on average (70% of their mean size), and too low in 16. On the same structures the error was 0.30 eV (55%) in rev-vdW-DF2, 0.28 eV (51%) in RPBE. RPBE has no dispersion term, so can put a state that dispersion binds, as it does a large adsorbed molecule, far too high. The methods' agreement is therefore also counted without it."}], "members": [{"member": "Co", "note": "Its own record lists a doubt. Its largest rise ends at a product far above its lowest.", "HSE06-D3(BJ)": 1.19, "rev-vdW-DF2": 1.41, "RPBE": 1.52}, {"member": "Fe", "note": "Its own record lists a doubt.", "r²SCAN+rVV10": 2.09, "HSE06-D3(BJ)": 2.16, "rev-vdW-DF2": 1.95, "RPBE": 2.66, "ωB97M-V on a cluster": 2.36}, {"member": "Mg", "r²SCAN+rVV10": 1.35, "HSE06-D3(BJ)": 1.31, "rev-vdW-DF2": 1.24, "RPBE": 1.51, "ωB97M-V": 1.67}, {"member": "Mn", "note": "Only a later part of the step has a saddle."}, {"member": "Ni", "note": "Its own record lists a doubt.", "r²SCAN+rVV10": 0.78, "HSE06-D3(BJ)": 1.2, "rev-vdW-DF2": 0.72, "RPBE": 1.02}, {"member": "Ru", "note": "No path was found."}]}, {"quantity": "the largest rise on the whole way from the reactants to the products, any desorption included, in eV", "methods_and_checks": [{"for": ["Co", "Fe", "Mn", "Ni"], "about": "Plane-wave PAW DFT on slabs in the DFT code, with no zero-point terms. A learned potential proposed the structures, r²SCAN+rVV10 converged them, and any other method is a single point on those. This sort of step hasn't been checked against measurements. Where 17 of our saddles' energies from the gas were set against experiments, mostly for small molecules on silicon and metals, r²SCAN+rVV10 was off by 0.38 eV on average (70% of their mean size), and too low in 16. On the same structures the error was 0.30 eV (55%) in rev-vdW-DF2, 0.28 eV (51%) in RPBE. RPBE has no dispersion term, so can put a state that dispersion binds, as it does a large adsorbed molecule, far too high. The methods' agreement is therefore also counted without it. A value “on a cluster” is a hybrid's on the slab, corrected to the named method on a cluster that is cut from it, and so isn't independent of that hybrid's."}, {"for": ["Mg", "Ru"], "about": "Plane-wave PAW DFT on slabs in the DFT code, with no zero-point terms. A learned potential proposed the structures, r²SCAN+rVV10 converged them, and any other method is a single point on those. This sort of step hasn't been checked against measurements. Where 17 of our saddles' energies from the gas were set against experiments, mostly for small molecules on silicon and metals, r²SCAN+rVV10 was off by 0.38 eV on average (70% of their mean size), and too low in 16. On the same structures the error was 0.30 eV (55%) in rev-vdW-DF2, 0.28 eV (51%) in RPBE. RPBE has no dispersion term, so can put a state that dispersion binds, as it does a large adsorbed molecule, far too high. The methods' agreement is therefore also counted without it."}], "members": [{"member": "Co", "note": "Its own record lists a doubt. Its largest rise ends at a product far above its lowest.", "r²SCAN+rVV10": 1.63, "HSE06-D3(BJ)": 1.19, "rev-vdW-DF2": 2.05, "RPBE": 1.79}, {"member": "Fe", "note": "Its own record lists a doubt.", "r²SCAN+rVV10": 2.2, "HSE06-D3(BJ)": 2.16, "rev-vdW-DF2": 2.41, "RPBE": 2.97}, {"member": "Mg", "r²SCAN+rVV10": 1.35, "HSE06-D3(BJ)": 1.31, "rev-vdW-DF2": 1.24, "RPBE": 1.87, "ωB97M-V": 1.67}, {"member": "Mn", "note": "Only a later part of the step has a saddle."}, {"member": "Ni", "note": "Its own record lists a doubt.", "r²SCAN+rVV10": 0.78, "HSE06-D3(BJ)": 1.2, "rev-vdW-DF2": 0.72, "RPBE": 1.38}, {"member": "Ru", "note": "No path was found."}], "agreement": {"margin": 0.03, "all methods but RPBE": {"on_each_member's_sign": {"agree": 4, "disagree": 0}, "on_each_pair's_order": {"agree": 4, "disagree": 1, "too_close_to_tell": 1}}, "all methods": {"on_each_member's_sign": {"agree": 4, "disagree": 0}, "on_each_pair's_order": {"agree": 4, "disagree": 1, "too_close_to_tell": 1}}, "HSE06-D3(BJ) against r²SCAN+rVV10": {"on_each_member's_sign": {"agree": 4, "disagree": 0}, "on_each_pair's_order": {"agree": 4, "disagree": 1, "too_close_to_tell": 1}, "mean_difference": -0.025, "mean_absolute_difference_as_percent_of_the_mean_size": 15.8, "mean_absolute_difference_in_changes_between_members_as_percent_of_their_mean_size": 56.8}, "rev-vdW-DF2 against r²SCAN+rVV10": {"on_each_member's_sign": {"agree": 4, "disagree": 0}, "on_each_pair's_order": {"agree": 6, "disagree": 0}, "mean_difference": 0.115, "mean_absolute_difference_as_percent_of_the_mean_size": 13.4, "mean_absolute_difference_in_changes_between_members_as_percent_of_their_mean_size": 41.0}, "RPBE against r²SCAN+rVV10": {"on_each_member's_sign": {"agree": 4, "disagree": 0}, "on_each_pair's_order": {"agree": 5, "disagree": 1}, "mean_difference": 0.512, "mean_absolute_difference_as_percent_of_the_mean_size": 34.4, "mean_absolute_difference_in_changes_between_members_as_percent_of_their_mean_size": 42.1}}}, {"quantity": "the saddle's energy from the gas, in eV", "methods_and_checks": [{"for": ["Co", "Fe", "Mn", "Ni"], "about": "Plane-wave PAW DFT on slabs in the DFT code, with no zero-point terms. A learned potential proposed the structures, r²SCAN+rVV10 converged them, and any other method is a single point on those. This sort of step hasn't been checked against measurements. Where 17 of our saddles' energies from the gas were set against experiments, mostly for small molecules on silicon and metals, r²SCAN+rVV10 was off by 0.38 eV on average (70% of their mean size), and too low in 16. On the same structures the error was 0.30 eV (55%) in rev-vdW-DF2, 0.28 eV (51%) in RPBE. RPBE has no dispersion term, so can put a state that dispersion binds, as it does a large adsorbed molecule, far too high. The methods' agreement is therefore also counted without it. A value “on a cluster” is a hybrid's on the slab, corrected to the named method on a cluster that is cut from it, and so isn't independent of that hybrid's."}, {"for": ["Mg", "Ru"], "about": "Plane-wave PAW DFT on slabs in the DFT code, with no zero-point terms. A learned potential proposed the structures, r²SCAN+rVV10 converged them, and any other method is a single point on those. This sort of step hasn't been checked against measurements. Where 17 of our saddles' energies from the gas were set against experiments, mostly for small molecules on silicon and metals, r²SCAN+rVV10 was off by 0.38 eV on average (70% of their mean size), and too low in 16. On the same structures the error was 0.30 eV (55%) in rev-vdW-DF2, 0.28 eV (51%) in RPBE. RPBE has no dispersion term, so can put a state that dispersion binds, as it does a large adsorbed molecule, far too high. The methods' agreement is therefore also counted without it."}], "members": [{"member": "Co", "note": "Its own record lists a doubt. Its largest rise ends at a product far above its lowest.", "HSE06-D3(BJ)": 0.6, "rev-vdW-DF2": 0.85, "RPBE": 1.79}, {"member": "Fe", "note": "Its own record lists a doubt.", "r²SCAN+rVV10": 1.57, "HSE06-D3(BJ)": 1.55, "rev-vdW-DF2": 1.44, "RPBE": 2.97, "ωB97M-V on a cluster": 1.77}, {"member": "Mg", "r²SCAN+rVV10": 0.87, "HSE06-D3(BJ)": 0.69, "rev-vdW-DF2": 0.77, "RPBE": 1.87, "ωB97M-V": 1.07}, {"member": "Mn", "note": "Only a later part of the step has a saddle."}, {"member": "Ni", "note": "Its own record lists a doubt.", "r²SCAN+rVV10": 0.29, "HSE06-D3(BJ)": 0.6, "rev-vdW-DF2": 0.24, "RPBE": 1.38}, {"member": "Ru", "note": "No path was found."}]}, {"quantity": "the adsorption energy, in eV", "methods_and_checks": [{"for": ["Co", "Fe", "Mn", "Ni"], "about": "Plane-wave PAW DFT on slabs in the DFT code, with no zero-point terms. A learned potential proposed the structures, r²SCAN+rVV10 converged them, and any other method is a single point on those. This sort of step hasn't been checked against measurements. Where 17 of our saddles' energies from the gas were set against experiments, mostly for small molecules on silicon and metals, r²SCAN+rVV10 was off by 0.38 eV on average (70% of their mean size), and too low in 16. On the same structures the error was 0.30 eV (55%) in rev-vdW-DF2, 0.28 eV (51%) in RPBE. RPBE has no dispersion term, so can put a state that dispersion binds, as it does a large adsorbed molecule, far too high. The methods' agreement is therefore also counted without it. A value “on a cluster” is a hybrid's on the slab, corrected to the named method on a cluster that is cut from it, and so isn't independent of that hybrid's."}, {"for": ["Mg", "Ru"], "about": "Plane-wave PAW DFT on slabs in the DFT code, with no zero-point terms. A learned potential proposed the structures, r²SCAN+rVV10 converged them, and any other method is a single point on those. This sort of step hasn't been checked against measurements. Where 17 of our saddles' energies from the gas were set against experiments, mostly for small molecules on silicon and metals, r²SCAN+rVV10 was off by 0.38 eV on average (70% of their mean size), and too low in 16. On the same structures the error was 0.30 eV (55%) in rev-vdW-DF2, 0.28 eV (51%) in RPBE. RPBE has no dispersion term, so can put a state that dispersion binds, as it does a large adsorbed molecule, far too high. The methods' agreement is therefore also counted without it."}], "members": [{"member": "Co", "note": "Its own record lists a doubt. Its largest rise ends at a product far above its lowest.", "r²SCAN+rVV10": -0.53, "HSE06-D3(BJ)": -0.6, "rev-vdW-DF2": -0.57, "RPBE": 0.27, "ωB97M-V on a cluster": -0.57}, {"member": "Fe", "note": "Its own record lists a doubt.", "r²SCAN+rVV10": -0.52, "HSE06-D3(BJ)": -0.61, "rev-vdW-DF2": -0.5, "RPBE": 0.31, "ωB97M-V on a cluster": -0.59}, {"member": "Mg", "r²SCAN+rVV10": -0.48, "HSE06-D3(BJ)": -0.62, "rev-vdW-DF2": -0.47, "RPBE": 0.35, "ωB97M-V": -0.6}, {"member": "Mn", "note": "Its value was withheld."}, {"member": "Ni", "note": "Its own record lists a doubt.", "r²SCAN+rVV10": -0.49, "HSE06-D3(BJ)": -0.6, "rev-vdW-DF2": -0.48, "RPBE": 0.36}, {"member": "Ru", "r²SCAN+rVV10": -0.56, "HSE06-D3(BJ)": -0.68, "rev-vdW-DF2": -0.53, "RPBE": 0.36}], "agreement": {"margin": 0.03, "all methods but RPBE and ωB97M-V on a cluster": {"on_each_member's_sign": {"agree": 5, "disagree": 0}, "on_each_pair's_order": {"agree": 2, "disagree": 1, "too_close_to_tell": 7}}, "all methods": {"on_each_member's_sign": {"agree": 0, "disagree": 5}, "on_each_pair's_order": {"agree": 0, "disagree": 2, "too_close_to_tell": 8}}, "HSE06-D3(BJ) against r²SCAN+rVV10": {"on_each_member's_sign": {"agree": 5, "disagree": 0}, "on_each_pair's_order": {"agree": 3, "disagree": 0, "too_close_to_tell": 7}, "mean_difference": -0.106, "mean_absolute_difference_as_percent_of_the_mean_size": 20.5, "mean_absolute_difference_in_changes_between_members_as_percent_of_their_mean_size": 85.0}, "rev-vdW-DF2 against r²SCAN+rVV10": {"on_each_member's_sign": {"agree": 5, "disagree": 0}, "on_each_pair's_order": {"agree": 4, "disagree": 0, "too_close_to_tell": 6}, "mean_difference": 0.006, "mean_absolute_difference_as_percent_of_the_mean_size": 4.3, "mean_absolute_difference_in_changes_between_members_as_percent_of_their_mean_size": 75.0}, "RPBE against r²SCAN+rVV10": {"on_each_member's_sign": {"agree": 0, "disagree": 5}, "on_each_pair's_order": {"agree": 3, "disagree": 1, "too_close_to_tell": 6}, "mean_difference": 0.846, "mean_absolute_difference_as_percent_of_the_mean_size": 164.0, "mean_absolute_difference_in_changes_between_members_as_percent_of_their_mean_size": 130.0}, "ωB97M-V on a cluster against r²SCAN+rVV10": {"on_each_member's_sign": {"agree": 2, "disagree": 0}, "on_each_pair's_order": {"agree": 0, "disagree": 0, "too_close_to_tell": 1}, "mean_difference": -0.055, "mean_absolute_difference_as_percent_of_the_mean_size": 10.5, "mean_absolute_difference_in_changes_between_members_as_percent_of_their_mean_size": null}}}, {"quantity": "the reaction energy, in eV", "methods_and_checks": [{"for": ["Co", "Fe", "Mn", "Ni"], "about": "Plane-wave PAW DFT on slabs in the DFT code, with no zero-point terms. A learned potential proposed the structures, r²SCAN+rVV10 converged them, and any other method is a single point on those. This sort of step hasn't been checked against measurements. Where 17 of our saddles' energies from the gas were set against experiments, mostly for small molecules on silicon and metals, r²SCAN+rVV10 was off by 0.38 eV on average (70% of their mean size), and too low in 16. On the same structures the error was 0.30 eV (55%) in rev-vdW-DF2, 0.28 eV (51%) in RPBE. RPBE has no dispersion term, so can put a state that dispersion binds, as it does a large adsorbed molecule, far too high. The methods' agreement is therefore also counted without it. A value “on a cluster” is a hybrid's on the slab, corrected to the named method on a cluster that is cut from it, and so isn't independent of that hybrid's."}, {"for": ["Mg", "Ru"], "about": "Plane-wave PAW DFT on slabs in the DFT code, with no zero-point terms. A learned potential proposed the structures, r²SCAN+rVV10 converged them, and any other method is a single point on those. This sort of step hasn't been checked against measurements. Where 17 of our saddles' energies from the gas were set against experiments, mostly for small molecules on silicon and metals, r²SCAN+rVV10 was off by 0.38 eV on average (70% of their mean size), and too low in 16. On the same structures the error was 0.30 eV (55%) in rev-vdW-DF2, 0.28 eV (51%) in RPBE. RPBE has no dispersion term, so can put a state that dispersion binds, as it does a large adsorbed molecule, far too high. The methods' agreement is therefore also counted without it."}], "members": [{"member": "Co", "note": "Its own record lists a doubt. In HSE06-D3(BJ) another of its products lies lower. Its largest rise ends at a product far above its lowest.", "r²SCAN+rVV10": 0.48, "HSE06-D3(BJ)": 0.56, "rev-vdW-DF2": 0.34, "RPBE": 0.82}, {"member": "Fe", "note": "Its own record lists a doubt.", "r²SCAN+rVV10": 1.68, "rev-vdW-DF2": 1.91, "RPBE": 1.87}, {"member": "Mg", "r²SCAN+rVV10": 0.72, "HSE06-D3(BJ)": 0.46, "rev-vdW-DF2": 0.51, "RPBE": 0.56, "ωB97M-V": 0.62}, {"member": "Mn", "note": "Its own record lists a doubt.", "r²SCAN+rVV10": 0.21, "HSE06-D3(BJ)": -0.05, "rev-vdW-DF2": 0.11, "RPBE": 0.14}, {"member": "Ni", "note": "Its own record lists a doubt.", "r²SCAN+rVV10": -0.03, "HSE06-D3(BJ)": 0.3, "rev-vdW-DF2": -0.45, "RPBE": 0.21}, {"member": "Ru", "r²SCAN+rVV10": 1.32, "HSE06-D3(BJ)": 1.34, "rev-vdW-DF2": 1.25, "RPBE": 1.7}]}]}